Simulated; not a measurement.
{"formula": "K2NaTlO3", "space_group": "P2_1/c", "property": "surface energy and band edges", "of": {"face": "(0 0 1)", "termination": "O, with 2 K at 1.26 Å beneath it as cut"}, "method": {"name": "r²SCAN on a slab, with HSE06 for the band edges that are marked so", "program": "dft", "known_error": "In our tests on ten faces, ionisation energies were on average 0.4 eV off in HSE06 and 0.8 in r²SCAN, and up to 1.1 and 1.7 too low (MgO), and seven faces' affinities 0.3 and 0.4 eV off on average, and up to 0.9 and 1.2; the surface energy is untested."}, "notes": ["The band edges are the crystal's own, and leave out the face's states in the gap.", "The cut parts a slightly buckled plane of atoms, and a face that ends in the whole plane can have very different values.", "The cut breaks 9.1 K–O (2.73 to 2.91 Å) and 4.6 Na–O (2.22 Å) bonds per nm², for the two new faces together.", "The slab is bare and stoichiometric. A learned potential (PET-OMat) chose its cut and starting positions, from which r²SCAN relaxed it, with its middle held. A reconstruction may have been missed.", "The remaining notes are on the crystal's structure and ground state.", "The gap in r²SCAN is typically 20 to 30% too narrow, by our tests."], "values": {"surface_energy_J_per_m2": 0.51, "ionisation_energy_eV": 4.79, "electron_affinity_eV": 3.06, "ionisation_energy_hse06_eV": 5.44, "electron_affinity_hse06_eV": 2.78, "gap_at_face_eV": 1.35, "filled_surface_states_above_valence_top_eV": 0.37, "tensile_surface_stress_averaged_over_directions_N_per_m": -0.5, "outer_atoms_move_out_from_slab_middle_A": {"O": -0.3}}, "structure": {"cell": {"a": 6.304, "b": 6.947, "c": 12.024, "beta": 96.18}, "sites": [["K", "4e", 0.0709, 0.1423, 0.1395], ["K", "4e", 0.4252, 0.6647, 0.8589], ["Na", "4e", 0.3602, 0.1236, 0.9126], ["Tl", "4e", 0.1443, 0.6296, 0.0928], ["O", "4e", 0.2022, 0.1016, 0.4648], ["O", "4e", 0.2415, 0.0063, 0.7454], ["O", "4e", 0.2778, 0.6191, 0.5312]], "relaxed_in": "r²SCAN", "starting_structure": "a calculated one from the Materials Project", "slab": {"atoms": 56, "thickness_A": 23.9, "surface_cell": {"a": 6.3, "b": 6.95, "gamma": 90.0}}}, "ground_state": {"method": "r²SCAN", "program": "dft", "energy_above_hull_meV_per_atom": 1, "magnetic_order": "none"}, "notes_on_the_results": {"notes": ["The values leave out spin–orbit coupling, which takes the crystal's gap from 1.72 to 1.72 eV, and can move both band edges.", "Another cut of this face gives 0.47 J/m²."]}, "run_times": {"this_property": ["The learned potential PET-OMat, first guess at the structure, which DFT may not use (28 atoms): 11 s on 4 vCPUs (AMD EPYC).", "The learned potential PET-OMat, screening and relaxations of candidate slabs, 3 runs (at most 128 atoms): from 64 s (1 face) to 8.3 min (13 faces) on 16 vCPUs (Intel Xeon), summing to 11 min.", "r²SCAN relaxation in a fixed cell, 9 runs (cell with vacuum): from 14 s (28 atoms, 9 k-points, 6 steps) to 82 s (84 atoms, 8 k-points, 6 steps) on 16 vCPUs (AMD EPYC), summing to 5.8 min.", "r²SCAN single point, 11 runs: from 10 s (28 atoms, 36 k-points) to 72 s (84 atoms, 15 k-points, cell with vacuum) on 16 vCPUs (AMD EPYC), summing to 4.8 min.", "r²SCAN single point, 6 runs: from 14 s (28 atoms, 4 k-points, cell with vacuum) to 42 s (28 atoms, 12 k-points, cell with vacuum) on 4 vCPUs (AMD EPYC), summing to 2.5 min.", "r²SCAN single point with band energies, 4 runs (cell with vacuum): from 39 s (56 atoms, 12 k-points, bands at 16 k-points) to 2.3 min (84 atoms, 15 k-points, bands at 17 k-points) on 16 vCPUs (AMD EPYC), summing to 4.7 min.", "r²SCAN single point with band energies, 2 runs (28 atoms, bands at 1 k-point): 16 s (18 k-points) and 19 s (24 k-points) on 4 vCPUs (AMD EPYC).", "HSE06 single point with band energies (28 atoms, 24 k-points, bands at 2 k-points): 30 s on 32 vCPUs (AMD EPYC).", "HSE06 single point, 4 runs (cell with vacuum): from 21 s (28 atoms, 4 k-points) to 2.1 min (56 atoms, 6 k-points) on 16 vCPUs (AMD EPYC), summing to 3.6 min.", "Together these used 8.6 vCPU-hours.", "These runs were for 5 cuts of its faces together."]}}